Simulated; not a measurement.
{"formula": "Mg5CdS6", "space_group": "C2/m", "property": "Seebeck coefficient against doping and temperature", "of": {"carriers": "electrons"}, "method": {"name": "Boltzmann equation at a constant relaxation time, on r²SCAN's bands with spin–orbit coupling", "program": "The DFT code and BoltzTraP2 26.3.1"}, "notes": ["BoltzTraP2 interpolated the bands from 463 k-points that symmetry leaves distinct, and misses further points near the edges by about 1 meV.", "Each mass is that of one parabolic band with as many electrons and the same conductivity or Seebeck coefficient.", "The values without an axis are for grains of all orientations side by side. In so low a symmetry the axes are the conductivity's principal ones, which are found anew at each doping and temperature.", "While one sign of carrier conducts, the coefficient depends on how the relaxation time changes with energy, and not on its length. The second set of values has scattering in proportion to the density of states, which in doped crystals missed measurements by more, nearly always falling short, and sometimes had the wrong sign.", "The highest power factor is sought among the dopings of 10¹⁷ to 10²¹ per cm³ that give the coefficient the carriers' own sign, and leave the Fermi level within 0.5 eV of the gap.", "Doping only moves the Fermi level in the static crystal's bands, which is crude at 10²¹ per cm³. Phonon drag and polarons are left out, and whether the crystal can be so doped or so heated isn't calculated.", "The remaining notes are on the crystal's structure and ground state.", "The gap in r²SCAN is typically 20 to 30% too narrow, by our tests."], "caution": "Some of these results are doubtful; see the notes after them.", "values": {"net_doping_per_cm3": [1e+18, 1e+19, 1e+20, 1e+21], "seebeck_coefficient_microvolt_per_K": {"300 K": [-460, -267, -103, -24], "600 K": [-554, -357, -173, -47], "900 K": [-608, -410, -219, -68]}, "seebeck_coefficient_with_scattering_by_density_of_states_microvolt_per_K": {"300 K": [-398, -211, -69, -6], "600 K": [-497, -301, -125, -16], "900 K": [-550, -353, -166, -31]}, "seebeck_coefficient_by_axis_microvolt_per_K": {"best conducting": {"300 K": [-457, -266, -105, -31], "600 K": [-558, -361, -177, -59], "900 K": [-616, -418, -228, -83]}, "second": {"300 K": [-461, -265, -101, -24], "600 K": [-551, -354, -171, -43], "900 K": [-605, -407, -217, -61]}, "third": {"300 K": [-464, -270, -103, -13], "600 K": [-553, -356, -169, -32], "900 K": [-601, -403, -210, -51]}}, "conductivity_over_relaxation_time_1e18_per_ohm_m_s": {"300 K": [0.074, 0.74, 7.2, 54], "600 K": [0.071, 0.71, 6.9, 52], "900 K": [0.067, 0.66, 6.5, 50]}, "conductivity_over_relaxation_time_by_axis_1e18_per_ohm_m_s": {"best conducting": {"300 K": [0.079, 0.78, 7.6, 66], "600 K": [0.076, 0.76, 7.5, 65], "900 K": [0.073, 0.73, 7.2, 64]}, "second": {"300 K": [0.077, 0.77, 7.2, 54], "600 K": [0.072, 0.72, 6.9, 52], "900 K": [0.067, 0.67, 6.4, 48]}, "third": {"300 K": [0.067, 0.67, 6.6, 42], "600 K": [0.065, 0.64, 6.3, 40], "900 K": [0.06, 0.59, 5.7, 38]}}, "fermi_level_above_the_conduction_band_bottom_eV": {"300 K": [-0.07, 0.0, 0.1, 0.4], "600 K": [-0.2, -0.08, 0.07, 0.39], "900 K": [-0.35, -0.17, 0.03, 0.37]}, "conductivity_mass_in_electron_masses": {"300 K": [0.38, 0.38, 0.39, 0.52], "600 K": [0.4, 0.4, 0.41, 0.54], "900 K": [0.42, 0.42, 0.44, 0.56]}, "seebeck_mass_in_electron_masses": {"300 K": [0.77, 0.78, 0.81, 0.79], "600 K": [0.8, 0.8, 0.81, 0.79], "900 K": [0.81, 0.81, 0.81, 0.77]}, "highest_power_factor_over_relaxation_time_1e10_W_per_m_K2_s": {"300 K": 7.8, "600 K": 21, "900 K": 35}, "doping_at_that_power_factor_per_cm3": {"300 K": 6e+19, "600 K": 2e+20, "900 K": 3e+20}, "seebeck_coefficient_at_that_power_factor_microvolt_per_K": {"300 K": -131, "600 K": -138, "900 K": -150}, "gap_of_these_bands_eV": 2.65}, "structure": {"cell": {"a": 6.436, "b": 11.143, "c": 6.434, "beta": 109.52}, "sites": [["Mg", "2a", 0, 0, 0], ["Mg", "4g", 0, 0.3349, 0], ["Mg", "4h", 0, 0.1674, 0.5], ["Cd", "2d", 0, 0.5, 0.5], ["S", "4i", 0.244, 0, 0.7561], ["S", "8j", 0.2448, 0.1704, 0.2466]], "relaxed_in": "r²SCAN", "starting_structure": "a calculated one from the Alexandria database"}, "ground_state": {"method": "r²SCAN", "program": "dft", "energy_above_hull_meV_per_atom": 26, "magnetic_order": "none"}, "notes_on_the_results": {"notes": ["The bands have a gap of 2.65 eV, against a gap of 2.65 eV without spin–orbit coupling.", "Within 0.3 eV of their bottom, the conduction bands have minima at the zone-boundary point k = (0.5, 0.5, −0.5) (2 valleys) and at the zone-boundary point k = (0, 1, 0) (one valley, 0.02 eV higher). Here k is in the reciprocal axes of the conventional cell. Valleys with a barrier of under 15 meV between them count as one."], "on_the_method": {"known_error": "In our only tests with gaps over 1 eV in r²SCAN, on three oxides and TiCoSb, whose gaps reach 2.2 eV, it fell short of all 14 measured coefficients, typically by a third."}}, "run_times": {"this_property": ["r²SCAN+SOC single point with band energies, 3 runs (12 atoms, 36 k-points): from 16 s (bands at 63 k-points) to 44 s (bands at 262 k-points) on 16 vCPUs (AMD EPYC), summing to 97 s.", "BoltzTraP2, band interpolation and Boltzmann transport (12 atoms, 7 bands, 463 irreducible k-points): 7 s on 4 vCPUs (AMD EPYC).", "BoltzTraP2, band interpolation and search for valleys (12 atoms, 7 bands, 463 irreducible k-points): 4 s on 4 vCPUs (AMD EPYC).", "Together these used 27 vCPU-minutes."]}}